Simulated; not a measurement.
{"formula": "BaSrCu2Sb2", "space_group": "P-3m1", "property": "relaxed structure and formation energy", "method": {"name": "r²SCAN+rVV10", "program": "dft"}, "notes": ["A learned potential took the relaxation's first steps, and DFT finished it. No distortion of lower symmetry was looked for, except any that an order of spins or orbitals brings, so the crystal may be unstable against one.", "The values with spin–orbit coupling rest on a further run, with no atom moved. All the others leave it out.", "The hull is built from a list of measured and predicted phases of these elements, in the same method. Most of those were relaxed by a learned potential and then loosely by DFT, which in a few left the potential's cell as it was.", "In our tests the cohesive energies of 22 transition metals missed by 0.4 eV per atom on average, and a compound carries its elements' errors in proportion.", "The formation energy is relative to bcc Ba, fcc Sr (ferromagnetic in r²SCAN+rVV10, unlike the real metal; the moments lower that metal by about 8 meV per Sr atom), fcc Cu and rhombohedral Sb.", "Our list of phases has no other structure of this formula, so none was compared."], "caution": "Some of these results are doubtful; see the notes after them.", "structure": {"cell": {"a": 4.533, "c": 9.151}, "sites": [["Ba", "1a", 0, 0, 0], ["Sr", "1b", 0, 0, 0.5], ["Cu", "2d", "1/3", "2/3", 0.265], ["Sb", "2d", "1/3", "2/3", 0.7391]], "relaxed_in": "r²SCAN+rVV10", "before_relaxation": {"source": "a calculated one from the Open Quantum Materials Database", "space_group": "P-3m1", "cell": {"a": 4.587, "c": 9.1}, "sites": [["Ba", "1a", 0, 0, 0], ["Sr", "1b", 0, 0, 0.5], ["Cu", "2d", "1/3", "2/3", 0.2664], ["Sb", "2d", "1/3", "2/3", 0.738]]}}, "values": {"formation_energy_eV_per_atom": -0.834, "energy_above_hull_meV_per_atom": 0, "cohesive_energy_eV_per_atom": 3.84, "band_gap_eV": 0.0, "states_at_fermi_level_per_eV_per_atom": 0.06, "unenhanced_sommerfeld_coefficient_mJ_per_K2_per_mol_of_atoms": 0.14, "density_g_per_cm3": 6.07, "volume_Å3_per_atom": 27.14, "magnetic_order": "none", "formation_energy_with_spin_orbit_eV_per_atom": -0.834, "band_gap_with_spin_orbit_eV": 0.0, "states_at_fermi_level_with_spin_orbit_per_eV_per_atom": 0.08, "dimensions_of_bonding": 3, "is_polar": false, "nearest_neighbours_Å": {"Cu–Sb": 2.62, "Sr–Cu": 3.39, "Ba–Sb": 3.54}, "neighbours": {"Ba": "6 Sb at 3.54 Å and 6 Cu at 3.57 Å", "Sr": "6 Cu at 3.39 Å and 6 Sb at 3.41 Å", "Cu": "3 Sb at 2.62 Å, 3 Sr at 3.39 Å and 3 Ba at 3.57 Å", "Sb": "3 Cu at 2.62 Å, 3 Sr at 3.41 Å and 3 Ba at 3.54 Å"}, "lowest_mixture_of_other_formulas": [{"formula": "BaCuSb", "space_group": "P6_3/mmc", "share_of_atoms": 0.5, "formation_energy_eV_per_atom": -0.837, "structure_is_from": "the Materials Project"}, {"formula": "SrCuSb", "space_group": "P6_3/mmc", "share_of_atoms": 0.5, "formation_energy_eV_per_atom": -0.83, "structure_is_from": "the Materials Project"}], "energy_above_that_mixture_meV_per_atom": 0}, "notes_on_the_results": {"notes": ["The states at the Fermi level are averaged over about 0.1 eV. Its bands overlap so little that this average may be what gives it most of them, so they and the Sommerfeld coefficient are only rough.", "The relaxed crystal is itself among the listed phases, one from OQMD.", "No lower state came from starting with parallel spins.", "It has no gap, as the valence and conduction bands overlap, by at least 0.10 eV.", "With spin–orbit coupling it has no gap, as the valence and conduction bands overlap by at least 0.23 eV. Without it there is none, as they overlap by at least 0.10 eV. The two overlaps come from different k-points, so a change in them needn't all be the coupling's.", "Its bands, in r²SCAN+rVV10, touch or overlap only slightly, and that functional can close a real gap."], "on_the_method": {"known_error": "On compounds with a large volume per atom in our tests, it missed measured formation enthalpies by 0.06 eV per atom and volumes by 1.7% on average. Its competing phases and elements may have used any of our builds. Put on one zero, their energies agreed within 0.13 meV per atom in nine of ten, but about one magnetic run in fifty ended in another state."}}, "run_times": {"relaxation_and_ground_state": ["The learned potential PET-MAD, first guess at the structure, which DFT may not use (6 atoms): 10 s on 4 vCPUs (AMD EPYC).", "r²SCAN+rVV10 single point, 5 runs (6 atoms): from 8 s (75 k-points, spin-polarised) to 17 s (576 k-points) on 4 vCPUs (AMD EPYC), summing to 62 s.", "r²SCAN+rVV10 relaxation (6 atoms, 243 k-points, 5 steps): 8 s on 16 vCPUs (AMD EPYC).", "r²SCAN+rVV10 single point with band energies, 2 runs (6 atoms, 375 k-points): 11 s (bands at 540 k-points) and 12 s (bands at 191 k-points) on 16 vCPUs (AMD EPYC).", "r²SCAN+rVV10 single point with band energies, 2 runs (6 atoms, 375 k-points, bands at 21 k-points): 13 to 14 s each on 4 vCPUs (AMD EPYC).", "r²SCAN+rVV10 single point with density of states (6 atoms, 196 k-points, 1,568-point k-mesh for the density of states): 7 s on 16 vCPUs (AMD EPYC).", "r²SCAN+rVV10+SOC single point with density of states (6 atoms, 196 k-points, 1,568-point k-mesh for the density of states): 22 s on 16 vCPUs (AMD EPYC).", "r²SCAN+rVV10+SOC single point with band energies (6 atoms, 196 k-points, bands at 9 k-points): 8 s on 16 vCPUs (AMD EPYC).", "Together these used 25 vCPU-minutes."]}}